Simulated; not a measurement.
{"formula": "Ag2PbF6", "space_group": "P-1", "property": "refractive index and optical absorption", "method": {"name": "r²SCAN+rVV10 by independent particles, moved to HSE06's gap, without excitons, local fields, phonons or spin–orbit coupling", "program": "dft", "known_error": "We have no test on magnets, and in our tests on 54 other crystals with direct gaps over 1.2 eV, it missed the refractive index measured below the gap by 3% on average."}, "notes": ["The onsets share the error of HSE06's gap. We have no test on such magnets, and in our tests on 44 magnetic insulators of 3d metals HSE06 missed the measured gap by 0.7 eV on average.", "The remaining notes are on the crystal's structure and ground state.", "Without a U, the gap in r²SCAN+rVV10 of a compound with moments on an open d shell can be several times too narrow.", "r²SCAN+rVV10 can choose the wrong magnetic order, or give one to a crystal that really has none."], "caution": "Some of these results are doubtful; see the notes after them.", "structure": {"cell": {"a": 4.168, "b": 5.409, "c": 6.709, "alpha": 111.01, "beta": 100.98, "gamma": 93.81}, "sites": [["Ag", "2i", 0.438, 0.2947, 0.6788], ["Pb", "1a", 0, 0, 0], ["F", "2i", 0.0578, 0.7265, 0.3048], ["F", "2i", 0.3365, 0.2569, 0.3565], ["F", "2i", 0.4767, 0.7502, 0.0189]], "relaxed_in": "r²SCAN+rVV10", "starting_structure": "a calculated one from the Alexandria database"}, "values": {"refractive_index_at_long_wavelengths": 2.28, "electronic_permittivity": 5.19, "refractive_index_at_589_nm": 2.99, "refractive_index_at_589_nm_by_polarisation": {"at 9° from b": 1.71, "nearly perpendicular to the ab plane": 2.49, "at 3° from a": 4.2}, "birefringence_at_long_wavelengths": 1.221, "birefringence_at_589_nm": 2.495, "abbe_number": null, "onset_of_direct_absorption_at_1_per_μm_eV": 2.45, "onset_above_band_gap_eV": 0.11, "onset_of_direct_absorption_at_10_per_μm_eV": 2.47, "direct_absorption_at_589_nm_per_μm": 0, "efficiency_of_an_ideal_solar_cell_0.5_μm_thick_by_direct_absorption_percent": 12.8}, "ground_state": {"method": "r²SCAN+rVV10", "program": "dft", "energy_above_hull_meV_per_atom": 62, "magnetic_order": "antiferromagnetic"}, "notes_on_the_results": {"notes": ["Every transition is moved up by 1.57 eV, which makes the least direct gap 2.45 eV, as in HSE06. The band gap in HSE06 is 2.34 eV, and without phonons nothing is absorbed between the two.", "The transition across r²SCAN+rVV10's least direct gap is forbidden or nearly so: its Kane energy 2|p|²/m is under 0.01 eV. The first transition at that point whose mean Kane energy is 1 eV or more lies 0.11 eV higher. But absorption is strong just above that gap, so the transition across the least direct gap doesn't describe the edge.", "The polarisations' onsets lie close together: their spread, from where one reaches 1 per μm to where all do, is 0.07 eV.", "Up to 9 eV, the mean ε₂, smoothed by 0.1 eV, has peaks of 21 at 2.6 eV, 1.6 at 4.2 eV, 1.4 at 6.1 eV and 2.3 at 7.4 eV.", "The mean index rises by 3.2425 from 656 to 486 nm, for an Abbe number of 0.6, which doesn't count, since the crystal absorbs at or near those wavelengths.", "Sunlight (AM1.5G) offers 8.3 mA/cm² above the band gap of 2.34 eV, of which a film 500 nm thick on a mirror, with no reflection at its front, absorbs 6.8 by direct transitions. With only the radiative loss of a perfect absorber with that gap, a film's efficiency would be 12.8%. That is as uncertain as the absorption near the edge.", "The shift exceeds the gap that it corrects, so the strength of the absorption near the edge is uncertain. Where that absorption is strong, the index is uncertain too, even at long wavelengths. In a magnet one shift for all transitions is crude, and those within an ion's own shell, which colour many such crystals, are missing. Local fields would lower the index and the absorption most for light polarised perpendicular to its layers. In our tests on four layered semiconductors, that index less the one within the layers was 0.2 to 0.6 too high, so a large birefringence may be half the real one, and a small one many times too small or of the wrong sign. If p, d or f levels of Pb form a band edge, spin–orbit coupling mixes them, which can brighten a weak or forbidden transition, though not one that parity forbids.", "The remaining notes are on the crystal's structure and ground state.", "The crystal's relaxation began in space group C2/m with 9 atoms in the primitive cell, and didn't keep that symmetry.", "Another structure of this formula, one from Alexandria in space group P2_1/c, lies 18 meV per atom below the crystal."]}, "run_times": {"this_property": ["HSE06 single point with band energies (18 atoms, 36 k-points, bands at 11 k-points, spin-polarised): 86 s on 16 vCPUs (Intel Xeon).", "r²SCAN+rVV10 single point with independent-particle optics (18 atoms, 150 k-points, 75-point k-mesh for the optics, 152 bands, k·p interpolation between the k-points, spin-polarised): 98 s on 16 vCPUs (Intel Xeon).", "r²SCAN+rVV10 single point with independent-particle optics (18 atoms, 150 k-points, 1 k-point for the optics, 24 empty bands, spin-polarised): 86 s on 16 vCPUs (Intel Xeon).", "Together these used 72 vCPU-minutes."]}}